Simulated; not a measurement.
{"formula": "Bi4CoAl7O18", "space_group": "P2", "property": "relaxed structure and formation energy", "method": {"name": "r²SCAN+U (U = 2.3 eV on Co)", "program": "dft", "known_error": "On oxides and halides with a U in our tests, it missed measured formation enthalpies by 0.03 eV per atom and volumes by 1% on average. Its competing phases and elements may have used any of our builds. Put on one zero, their energies agreed within 0.13 meV per atom in nine of ten, but about one magnetic run in fifty ended in another state."}, "notes": ["A learned potential took the relaxation's first steps, and DFT finished it. No distortion of lower symmetry was looked for, except any that an order of spins or orbitals brings, so the crystal may be unstable against one.", "The values with spin–orbit coupling rest on a further run, with no atom moved. All the others leave it out. In our tests on four compounds of Pb, formation energies lay 0.12 eV per atom below measured enthalpies on average without the coupling, and 0.03 below with it.", "The hull is built from a list of measured and predicted phases of these elements, in the same method. Most of those were relaxed by a learned potential and then loosely by DFT, which in a few left the potential's cell as it was.", "The energies of the metals with a U, and of O₂, F₂ and Cl₂, each have a shift that is fitted to measured formation enthalpies.", "A label such as Bi1 counts that element's sites, in the structure's order.", "The formation energy is relative to rhombohedral Bi, Co's fitted energy, fcc Al and O₂'s fitted energy.", "Our list of phases has no other structure of this formula, so none was compared.", "In a compound of low-spin Fe, Co or Ni without moments, the gap in r²SCAN+U can be too wide as well as too narrow.", "With spin–orbit coupling a gap in r²SCAN+U is usually too narrow, so it needn't be nearer the real one than the gap without."], "values": {"formation_energy_eV_per_atom": -2.561, "energy_above_hull_meV_per_atom": 7, "band_gap_eV": 2.93, "gap_is_direct": false, "least_direct_gap_eV": 2.98, "density_g_per_cm3": 6.37, "volume_Å3_per_atom": 11.91, "magnetic_order": "none", "formation_energy_with_spin_orbit_eV_per_atom": -2.503, "band_gap_with_spin_orbit_eV": 2.81, "least_direct_gap_with_spin_orbit_eV": 2.86, "dimensions_of_bonding": 3, "is_polar": true, "nearest_neighbours_Å": {"Al–O": 1.74, "Co–O": 1.91, "Bi–O": 2.15}, "neighbours": {"Bi1 and Bi2": "6 O (4 at 2.15 to 2.40 and 2 at 2.87 to 2.90 Å) [more O from 3.40 Å]", "Co": "6 O (2 at 1.91, 2 at 1.92 and 2 at 1.94 Å) [CoO₆ octahedron, angles 80 to 98°]", "Al1, Al2 and Al3": "6 O at 1.84 to 1.94 Å [AlO₆ octahedron, angles 79 to 97°]", "Al4 and Al5": "4 O at 1.74 to 1.79 Å [AlO₄ tetrahedron, angles 105 to 113°]", "O1 and O2": "2 Al at 1.74 Å (179 to 180° apart)", "O3": "1 Al at 1.79 Å, 1 Co at 1.94 Å and 2 Bi at 2.15 and 2.87 Å", "O4, O9 and O10": "2 Al at 1.78 to 1.94 Å (122 to 123° apart) and 2 Bi (1 at 2.15 to 2.16 and 1 at 2.89 to 2.90 Å)", "O5": "2 Al at 1.76 and 1.84 Å and 1 Co at 1.91 Å", "O6": "1 Co at 1.92 Å, 1 Al at 1.93 Å and 2 Bi at 2.16 and 2.38 Å", "O7": "2 Al at 1.93 Å (101° apart) and 2 Bi at 2.17 and 2.40 Å", "O8": "3 Al (1 at 1.76 and 2 at 1.87 Å)"}, "shortest_distances_of_other_pairs_Å": {"Al–Al": 2.73, "Co–Al": 2.75, "Bi–Co": 3.22, "Bi–Al": 3.25, "Bi–Bi": 3.75}, "lowest_mixture_of_other_formulas": [{"formula": "Bi2Al4O9", "space_group": "Pbam", "share_of_atoms": 0.875, "formation_energy_eV_per_atom": -2.75, "structure_is_from": "the Materials Project"}, {"formula": "Co3O4", "space_group": "Fd-3m", "share_of_atoms": 0.078, "formation_energy_eV_per_atom": -1.309, "structure_is_from": "the Materials Project"}, {"formula": "Bi4O7", "space_group": "P-1", "share_of_atoms": 0.031, "formation_energy_eV_per_atom": -1.291, "structure_is_from": "the Materials Project"}, {"formula": "BiO2", "space_group": "C2/c", "share_of_atoms": 0.017, "formation_energy_eV_per_atom": -1.199, "structure_is_from": "the Materials Project"}], "energy_above_that_mixture_meV_per_atom": 7}, "structure": {"cell": {"a": 7.73, "b": 5.703, "c": 8.107, "beta": 90.05}, "sites": [["Bi", "2e", 0.1688, 0, 0.6659], ["Bi", "2e", 0.3299, 0.0018, 0.1652], ["Co", "1a", 0, 0.7473, 0], ["Al", "1a", 0, 0.2658, 0], ["Al", "1d", 0.5, 0.2623, 0.5], ["Al", "1d", 0.5, 0.7411, 0.5], ["Al", "2e", 0.1483, 0.501, 0.338], ["Al", "2e", 0.3516, 0.5025, 0.8383], ["O", "1b", 0, 0.5035, 0.5], ["O", "1c", 0.5, 0.5027, 0], ["O", "2e", 0.1259, 0.7523, 0.2069], ["O", "2e", 0.1272, 0.252, 0.2068], ["O", "2e", 0.1379, 0.4982, 0.9126], ["O", "2e", 0.1429, 0.0056, 0.9315], ["O", "2e", 0.3577, 0.0012, 0.4311], ["O", "2e", 0.3624, 0.502, 0.4127], ["O", "2e", 0.372, 0.2526, 0.7063], ["O", "2e", 0.3729, 0.7512, 0.7064]], "relaxed_in": "r²SCAN+U (U = 2.3 eV on Co)", "before_relaxation": {"source": "a guess, made by putting other elements into another crystal's structure, and relaxing or resizing it with learned potentials", "space_group": "P2", "cell": {"a": 7.689, "b": 5.702, "c": 8.127, "beta": 90.02}, "sites": [["Bi", "2e", 0.1662, 0, 0.6675], ["Bi", "2e", 0.3326, 0.0003, 0.1674], ["Co", "1a", 0, 0.7473, 0], ["Al", "1a", 0, 0.2655, 0], ["Al", "1d", 0.5, 0.2614, 0.5], ["Al", "1d", 0.5, 0.7409, 0.5], ["Al", "2e", 0.1477, 0.4996, 0.3381], ["Al", "2e", 0.3526, 0.5023, 0.8379], ["O", "1b", 0, 0.5, 0.5], ["O", "1c", 0.5, 0.5058, 0], ["O", "2e", 0.1234, 0.7525, 0.2093], ["O", "2e", 0.1254, 0.2511, 0.2074], ["O", "2e", 0.1388, 0.4975, 0.9136], ["O", "2e", 0.1433, 0.0055, 0.9333], ["O", "2e", 0.357, 0.0009, 0.4328], ["O", "2e", 0.3617, 0.5014, 0.4141], ["O", "2e", 0.3747, 0.2513, 0.708], ["O", "2e", 0.3747, 0.7513, 0.7072]]}}, "notes_on_the_results": {"notes": ["Through its 6 O, each Bi shares edges with 2 Bi, 1 Co and 3 Al, and corners with 2 Bi (Bi–O–Bi 137°) and 4 Al. Through its 6 O, Co shares edges with 4 Bi and 2 Al, and corners with 4 Al. Through its 6 O, Al1 shares edges with 4 Bi and 2 Co, and corners with 4 Al (Al–O–Al 122 to 133°). Through their 6 O, Al2 and Al3 each share edges with 4 Bi and 2 Al, and corners with 4 Al (Al–O–Al 122 to 132°). Through their 4 O, Al4 and Al5 each share corners with 4 Bi, 1 Co and 4 Al (Al–O–Al 122 to 180°).", "The relaxed crystal is itself among the listed phases, one built by analogy with a form of Bi₄Al₇CrO₁₈.", "This is the lowest state found from five collinear starts. With the two compared states relaxed and with the full k-points, this state lies 460 meV per Co below parallel spins. Of the final runs with clear moments, the lowest is antiferromagnetic, with moments of up to 3.0 μB, and lies 454 meV per Co above the ground state.", "Occupations of the d shells' natural orbitals, out of 1 for each spin, with U = 2.3 eV on Co: Co, 1.00 × 3, 0.33, 0.31 in both spins.", "A run that starts from free atoms' orbitals, with high parallel spins, ends instead in another insulating state with moments of 3.0 μB. That lies 25 meV per atom above the lowest state that a search of the orbitals finds, with both on a starting guess that a learned potential had relaxed and DFT hadn't.", "The band gap is indirect, from the zone-boundary point k = (0, 0.5, 0.5) to the zone-boundary point k = (0, 0.5, 0). The least direct gap lies at the zone-boundary point k = (0, 0.5, 0). Here k is in the reciprocal axes of the conventional cell."]}, "run_times": {"relaxation_and_ground_state": ["The learned potential PET-OMat, first guess at the structure, which DFT may not use (30 atoms): 13 s on 4 vCPUs (AMD EPYC).", "r²SCAN+U single point, 12 runs: from 10 s (30 atoms, 24 k-points, spin-polarised) to 3.2 min (60 atoms, 60 k-points, spin-polarised) on 16 vCPUs, summing to 9.7 min.", "r²SCAN+U single point, 2 runs (30 atoms, 16 k-points): 11 s and 18 s (light settings) on 4 vCPUs (Intel Xeon).", "r²SCAN+U search for the lowest filling of the orbitals (30 atoms, 8 k-points, spin-polarised, light settings): 11 min on 4 vCPUs (Intel Xeon).", "r²SCAN+U relaxation, 4 runs: from 23 s (30 atoms, 24 k-points, spin-polarised, 7 steps) to 50 s (60 atoms, 12 k-points, spin-polarised, 7 steps) on 16 vCPUs, summing to 2.4 min.", "r²SCAN+U single point with band energies, 2 runs (30 atoms, 120 k-points): 32 s (bands at 36 k-points) and 35 s (bands at 85 k-points) on 16 vCPUs (AMD EPYC).", "r²SCAN+U+SOC single point with band energies, 2 runs (30 atoms, 16 k-points): 19 s (bands at 13 k-points) and 86 s (with a search for the band edges over many further k-points) on 16 vCPUs.", "Together these used 4.8 vCPU-hours."]}}